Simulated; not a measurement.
{"formula": "TlFeVSe3", "space_group": "P2_1/m", "property": "effective masses", "method": {"name": "r²SCAN without spin–orbit coupling or phonons, as the bare bands' conductivity masses, averaged over each edge's carriers at 300 K", "program": "The DFT code and BoltzTraP2 26.3.1"}, "notes": ["A carrier's mass is the harmonic mean over directions.", "The distance to the next band is the least at one k-point, among the states within 0.1 eV of the edge.", "Spin–orbit coupling on its heavy atoms can change the masses markedly.", "The moments are held in their order, which a real crystal may have lost at 300 K. Another order, even of nearly the same energy, can halve or double a heavy mass.", "The remaining notes are on the crystal's structure and ground state.", "r²SCAN's large moments can open a gap in a chalcogenide or pnictide of Fe, Co or Ni that is really a metal, as FeSe is, though a real gap may also be over twice as wide.", "r²SCAN can choose the wrong magnetic order, or give one to a crystal that really has none."], "caution": "Some of these results are doubtful; see the notes after them.", "structure": {"cell": {"a": 8.247, "b": 3.789, "c": 9.855, "beta": 113.6}, "sites": [["Tl", "2e", 0.0184, 0.25, 0.2431], ["Fe", "2e", 0.4627, 0.25, 0.8741], ["V", "2e", 0.5399, 0.25, 0.3378], ["Se", "2e", 0.2365, 0.25, 0.6377], ["Se", "2e", 0.3299, 0.25, 0.0568], ["Se", "2e", 0.657, 0.25, 0.6254]], "relaxed_in": "r²SCAN", "starting_structure": "a calculated one from the Alexandria database"}, "values": {"electron_mass_mₑ": 6.7, "electron_masses_by_direction_mₑ": {"along b": 3.0, "at 8° from c": 12, "at 8° from the normal to the bc plane": 32}, "electron_density_of_states_mass_mₑ": 7.9, "effective_density_of_conduction_states_at_300_K_per_cm3": 5.5e+20, "distance_to_the_next_conduction_band_of_its_spin_eV": 0.0, "hole_mass_mₑ": 3.2, "hole_masses_by_direction_mₑ": {"along b": 1.2, "at 4° from [10−1]": 17, "at 15° from [101]": 21}, "hole_density_of_states_mass_mₑ": 7.4, "effective_density_of_valence_states_at_300_K_per_cm3": 5.1e+20, "distance_to_the_next_valence_band_of_its_spin_eV": 0.02}, "ground_state": {"method": "r²SCAN", "program": "dft", "energy_above_hull_meV_per_atom": 0, "magnetic_order": "antiferromagnetic"}, "notes_on_the_results": {"notes": ["The real crystal may be a metal, without these band edges.", "The magnetic cell is twice as large as the crystal's primitive cell. That folds the bands, so the next band can be the same one, brought from another wavevector.", "A check of the slopes at some points suggests that the interpolation makes the electrons about 9% too heavy.", "The remaining notes are on the crystal's structure and ground state.", "The ground state's band edges weren't searched for again with spin–orbit coupling, so its gap with that may be too wide."], "on_the_method": {"known_error": "We have no test on magnets or on bands as narrow as its electrons' and holes', whose masses depend strongly on the functional, and whose real carriers often hop as small polarons."}}, "run_times": {"this_property": ["r²SCAN single point with band energies, 7 runs (24 atoms, 72 k-points, spin-polarised): from 16 s (bands at 2 k-points) to 5.7 min (bands at 252 k-points) on 16 vCPUs, summing to 20 min.", "BoltzTraP2, band interpolation and Boltzmann transport (24 atoms, 24 bands, 606 irreducible k-points): 33 s on 4 vCPUs (AMD EPYC).", "Together these used 5.3 vCPU-hours."]}}